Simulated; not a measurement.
{"formula": "C12H12N8NiO", "space_group": "P-1", "property": "relaxed structure and formation energy", "method": {"name": "r²SCAN+rVV10", "program": "dft", "known_error": "On molecular and organic crystals with hydrogen in our tests, none with a Hubbard U, it put 14 formation energies 0.1 eV per atom below their measured enthalpies, and made volumes 5% too small, on average. Its competing phases and elements may have used any of our builds. Put on one zero, their energies agreed within 0.13 meV per atom in nine of ten, but about one magnetic run in fifty ended in another state."}, "notes": ["The hull is built from a list of measured and predicted phases of these elements, in the same method. Most of those were relaxed by a learned potential and then loosely by DFT, which in a few left the potential's cell as it was.", "In our tests the cohesive energies of 22 transition metals missed by 0.4 eV per atom on average, and a compound carries its elements' errors in proportion.", "The formation energy leaves out zero-point energy, which matters with so much hydrogen.", "The cohesive energy is relative to free atoms, and not to free molecules.", "An organic compound can lie far above the hull and still keep, since its bonds change only over high barriers.", "The groups are judged by their atoms' distances, and leave out bonds to metals.", "A label such as Ni1 counts that element's sites, in the structure's order.", "The formation energy is relative to ferromagnetic fcc Ni, graphite, O₂ molecules, N₂ molecules and H₂ molecules.", "Our list of phases has no other structure of this formula, so none was compared.", "Without a U, the gap in r²SCAN+rVV10 of a compound with moments on an open d shell can be several times too narrow.", "r²SCAN+rVV10 can choose the wrong magnetic order, or give one to a crystal that really has none."], "caution": "Some of these results are doubtful; see the notes after them.", "structure": {"cell": {"a": 8.364, "b": 8.521, "c": 10.553, "alpha": 76.56, "beta": 75.01, "gamma": 89.09}, "sites": [["Ni", "1a", 0, 0, 0], ["Ni", "1b", 0, 0, 0.5], ["C", "2i", 0.0273, 0.5952, 0.3014], ["C", "2i", 0.1419, 0.1684, 0.4859], ["C", "2i", 0.1598, 0.2106, 0.1483], ["C", "2i", 0.1489, 0.8498, 0.5419], ["C", "2i", 0.1874, 0.6504, 0.2829], ["C", "2i", 0.2092, 0.795, 0.1834], ["C", "2i", 0.2046, 0.2931, 0.7998], ["C", "2i", 0.2788, 0.3385, 0.1113], ["C", "2i", 0.3054, 0.3941, 0.9737], ["C", "2i", 0.3251, 0.8955, 0.81], ["C", "2i", 0.4307, 0.135, 0.6859], ["C", "2i", 0.461, 0.9729, 0.7064], ["O", "2i", 0.4685, 0.5672, 0.6759], ["N", "2i", 0.0383, 0.2956, 0.7843], ["N", "2i", 0.0719, 0.8276, 0.1427], ["N", "2i", 0.1155, 0.1884, 0.0413], ["N", "2i", 0.2032, 0.3029, 0.9355], ["N", "2i", 0.2182, 1.0021, 0.8512], ["N", "2i", 0.2294, 0.2792, 0.4723], ["N", "2i", 0.2361, 0.7485, 0.572], ["N", "2i", 0.2838, 0.1479, 0.7735], ["H", "2i", 0.0446, 0.5104, 0.6325], ["H", "2i", 0.1038, 0.1342, 0.2468], ["H", "2i", 0.275, 0.5945, 0.336], ["H", "2i", 0.2792, 0.3959, 0.7287], ["H", "2i", 0.3165, 0.8774, 0.1396], ["H", "2i", 0.2984, 0.7684, 0.8552], ["H", "2i", 0.3357, 0.3836, 0.1773], ["H", "2i", 0.3864, 0.4872, 0.898], ["H", "2i", 0.3896, 0.6366, 0.6372], ["H", "2i", 0.4231, 0.3869, 0.3816], ["H", "2i", 0.4355, 0.0821, 0.3486], ["H", "2i", 0.499, 0.24, 0.6161]], "relaxed_in": "r²SCAN+rVV10", "before_relaxation": {"source": "a measured one from the Crystallography Open Database", "space_group": "P-1", "cell": {"a": 8.484, "b": 8.735, "c": 10.752, "alpha": 75.51, "beta": 75.27, "gamma": 89.25}, "sites": [["Ni", "1a", 0, 0, 0], ["Ni", "1b", 0, 0, 0.5], ["C", "2i", 0.0121, 0.5982, 0.3053], ["C", "2i", 0.1471, 0.1668, 0.4813], ["C", "2i", 0.1513, 0.2139, 0.1448], ["C", "2i", 0.1511, 0.85, 0.539], ["C", "2i", 0.17, 0.6472, 0.2881], ["C", "2i", 0.1972, 0.7894, 0.1892], ["C", "2i", 0.2123, 0.2855, 0.7998], ["C", "2i", 0.2636, 0.3429, 0.1081], ["C", "2i", 0.2992, 0.3923, 0.972], ["C", "2i", 0.3185, 0.8933, 0.8155], ["C", "2i", 0.4294, 0.1262, 0.6912], ["C", "2i", 0.4533, 0.9679, 0.7125], ["O", "2i", 0.4631, 0.563, 0.6748], ["N", "2i", 0.0492, 0.2922, 0.7807], ["N", "2i", 0.064, 0.8277, 0.1463], ["N", "2i", 0.1175, 0.1834, 0.0392], ["N", "2i", 0.2081, 0.295, 0.9339], ["N", "2i", 0.2163, 0.9988, 0.8556], ["N", "2i", 0.2352, 0.2733, 0.4652], ["N", "2i", 0.2386, 0.7524, 0.5655], ["N", "2i", 0.2864, 0.1416, 0.7772], ["H", "2i", 0.044, 0.495, 0.6339], ["H", "2i", 0.105, 0.1554, 0.2339], ["H", "2i", 0.2458, 0.5954, 0.3339], ["H", "2i", 0.2806, 0.3779, 0.7348], ["H", "2i", 0.2975, 0.851, 0.1567], ["H", "2i", 0.3023, 0.7821, 0.852], ["H", "2i", 0.3065, 0.3873, 0.1655], ["H", "2i", 0.3726, 0.4775, 0.9159], ["H", "2i", 0.399, 0.623, 0.642], ["H", "2i", 0.447, 0.394, 0.369], ["H", "2i", 0.4577, 0.0815, 0.3327], ["H", "2i", 0.4996, 0.2095, 0.6281]]}}, "values": {"formation_energy_eV_per_atom": 0.007, "energy_above_hull_meV_per_atom": 270, "cohesive_energy_eV_per_atom": 4.89, "band_gap_eV": 3.3, "gap_is_direct": false, "least_direct_gap_eV": 3.32, "density_g_per_cm3": 1.61, "volume_Å3_per_atom": 10.38, "magnetic_order": "ferromagnetic", "kind_of_order_is_decided_in_this_method": false, "net_moment_μB_per_formula_unit": 1.0, "covalent_groups_of_non_metals_per_formula_unit": {"C10H10N6": 1, "CN": 2, "H2O": 1}, "dimensions_of_bonding": 0, "is_polar": false, "nearest_neighbours_Å": {"O–H": 0.98, "C–H": 1.07, "C–N": 1.16, "N–N": 1.35, "Ni–C": 1.83, "Ni–N": 2.05}, "neighbours": {"Ni1": "6 N (2 at 2.05 and 4 at 2.07 Å) [NiN₆ octahedron, angles 85 to 95°]", "Ni2": "4 C at 1.83 Å [NiC₄ square]", "C1, C3, C6, C9, C10 and C11": "1 H at 1.08 Å, 1 N at 1.33 to 1.36 Å and 1 C at 1.38 to 1.40 Å (N–C–C 107 to 111°)", "C2 and C4": "1 N at 1.16 Å and 1 Ni at 1.83 Å (N–C–Ni 176 to 177°)", "C5, C8 and C12": "1 H at 1.07 to 1.08 Å and 2 C at 1.38 to 1.40 Å (C–C–C 105°)", "C7": "1 H at 1.09 Å and 3 N (2 at 1.44 and 1 at 1.45 Å)", "O": "2 H at 0.98 Å (104° apart)", "N1, N4 and N8": "1 N at 1.35 Å and 2 C at 1.35 to 1.45 Å", "N2, N3 and N5": "1 C at 1.33 Å, 1 N at 1.35 Å (C–N–N 105 to 106°) and 1 Ni at 2.05 to 2.07 Å", "N6 and N7": "1 C at 1.16 Å", "H1, H2, H3, H4, H5, H6, H7, H8, H11 and H12": "1 C at 1.07 to 1.09 Å", "H9 and H10": "1 O at 0.98 Å, facing 1 N at 1.77 to 1.79 Å (O–H···N 171 to 175°)"}, "lowest_mixture_of_other_formulas": [{"formula": "C3H6N6", "space_group": "P2_1/c", "share_of_atoms": 0.441, "formation_energy_eV_per_atom": -0.23}, {"formula": "C", "share_of_atoms": 0.25}, {"formula": "NH4CH2O2N", "space_group": "Ibam", "share_of_atoms": 0.162, "formation_energy_eV_per_atom": -0.731, "structure_is_from": "the Materials Project"}, {"formula": "NH3", "space_group": "P2_13", "share_of_atoms": 0.118, "formation_energy_eV_per_atom": -0.365, "structure_is_from": "the Materials Project"}, {"formula": "Ni", "share_of_atoms": 0.029}], "energy_above_that_mixture_meV_per_atom": 270}, "measured": ["Measured at 90 K: a = 8.484 Å, b = 8.735 Å, c = 10.752 Å, α = 75.51°, β = 75.27° and γ = 89.25° (Lyubartseva and Parkin, Acta Crystallographica E, 2009; COD 2224386). The relaxed volume is 5.3% smaller. In the measured cell, the relaxed fractional coordinates put every atom but H within 0.15 Å of its measured place, and every H within 0.31 Å. A measured place of H is often rough, above all where it was found with X-rays, which hardly see H and put it too near the atom that it is bonded to."], "notes_on_the_results": {"notes": ["DFT reaches this structure both by itself and after a learned potential has taken the relaxation's first steps. No distortion of lower symmetry was looked for, except any that an order of spins or orbitals brings, so the crystal may be unstable against one.", "Its volume ends 5% smaller than in the measured structure from which it began. The calculation leaves out thermal and zero-point expansion.", "The strongest bonds, judged by their lengths, form separate NiC₂₀N₁₂H₂₀, NiC₄N₄ and H₂O groups, and the shortest contact between those is N–H at 1.77 Å. Between atoms other than H it is O–N at 2.75 Å.", "The magnetic order is undecided, since the lowest states are too close to rank with confidence. The spins lie 8.4 Å or more apart and hardly couple, so they would be paramagnetic at all but the lowest temperatures.", "The band gap runs from the top of the valence bands at the zone-boundary point k = (0, 0.5, 0) in the majority spin to the bottom of the conduction bands at the zone-boundary point k = (0, 0, 0.5) in the other. The least direct gap within one spin lies at the zone-boundary point k = (0, 0, 0.5). Here k is in the reciprocal axes of the conventional cell."]}, "run_times": {"relaxation_and_ground_state": ["The learned potential PET-OMat, first guess at the structure, which DFT may not use (68 atoms): 66 s on 4 vCPUs (AMD EPYC).", "r²SCAN+rVV10 single point, 18 runs: from 9 s (68 atoms, 12 k-points, light settings) to 48 s (68 atoms, 72 k-points, spin-polarised) on 16 vCPUs, summing to 6.8 min.", "r²SCAN+rVV10 relaxation, 6 runs (spin-polarised): from 15 s (68 atoms, 18 k-points, 2 steps) to 2.8 min (136 atoms, 36 k-points, 2 steps) on 16 vCPUs, summing to 7.6 min.", "r²SCAN+rVV10 single point with band energies, 2 runs (68 atoms, 72 k-points, spin-polarised): 84 s (bands at 83 k-points) and 2.3 min (bands at 60 k-points) on 16 vCPUs.", "Together these used 4.9 vCPU-hours."]}}